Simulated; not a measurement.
{"material": "amorphous Si₆₁Sr₂₀Al₁₉ oxide", "nominal_atomic_percent": {"Al": 7.02, "O": 63.03, "Si": 22.55, "Sr": 7.39}, "how_its_cells_were_made": "The learned potential PET-MAD-S 1.6 cooled 6 melts of about 101 atoms (starting temperature 3800 to 4500 K) at 84 to 98 K/ps, with its pressure corrected to DFT's, to 45% of their starting temperature, and then to 300 K in a few ps. VASP, in r²SCAN+rVV10 without spin, then relaxed each glass's atoms and volume at 0 K. Springs kept the hot anions from pairing. So fast a quench leaves more disorder than a real glass has, and the composition may really crystallise or unmix.", "cell": "Number 4 of 6. One cell's values scatter about the glass's.", "atoms_in_the_cell": {"Al": 6, "O": 63, "Si": 23, "Sr": 8}, "structure": {"method": "A learned potential's quench, last relaxed in r²SCAN+rVV10 by our DFT code.", "cubic_cell_side_angstrom": 11.159, "positions_angstrom": {"Al": [[7.76, 11.12, 4.47], [2.51, 3.38, 6.99], [5.2, 6.6, 1.86], [3.63, 9.47, 7.44], [9.99, 2.75, 9.56], [3.85, 8.35, 4.48]], "O": [[1.02, 8.63, 0.47], [1.71, 0.75, 4.52], [10.55, 8.88, 7.43], [10.26, 1.47, 2.13], [3.66, 10.64, 0.77], [7.17, 7.97, 9.41], [8.1, 4.22, 3.31], [8.97, 5.96, 1.4], [8.25, 2.36, 9.68], [8.14, 5.53, 9.44], [6.56, 1.19, 4.28], [3.28, 9.9, 3.95], [4.73, 9.53, 8.81], [0.49, 3.48, 1.32], [5.51, 5.99, 8.81], [10.27, 10.32, 1.01], [10.61, 4.82, 3.45], [0.98, 4.2, 6.57], [4.04, 8.35, 6.19], [5.12, 0.98, 9.39], [7.52, 6.75, 7.25], [6.42, 5.33, 1.61], [1.46, 3.15, 3.78], [3.07, 5.96, 9.82], [10.03, 5.29, 7.57], [10.45, 4.38, 9.98], [2.2, 0.11, 9.85], [10.33, 8.0, 2.21], [3.43, 7.01, 1.54], [2.15, 2.24, 8.23], [4.34, 5.38, 3.11], [9.71, 3.54, 5.52], [8.49, 10.7, 2.93], [1.65, 5.4, 2.4], [8.29, 3.5, 0.86], [8.72, 0.1, 5.86], [1.49, 0.96, 1.16], [8.33, 8.43, 0.5], [5.22, 8.06, 3.26], [2.64, 7.08, 4.19], [3.21, 11.15, 7.29], [0.85, 9.86, 2.97], [8.18, 0.83, 0.68], [3.48, 2.06, 11.15], [6.45, 6.77, 4.99], [7.78, 7.69, 2.94], [5.74, 7.73, 0.54], [10.47, 6.95, 9.69], [3.27, 2.75, 5.56], [7.04, 10.87, 8.2], [3.79, 1.88, 3.18], [8.86, 5.95, 5.12], [0.68, 11.11, 7.81], [1.16, 9.55, 5.54], [10.21, 2.65, 7.83], [6.91, 9.46, 4.74], [4.7, 3.67, 9.53], [6.91, 4.33, 6.09], [1.98, 8.81, 7.91], [6.09, 2.32, 0.2], [10.81, 1.71, 10.65], [6.4, 10.08, 10.69], [3.46, 4.79, 7.51]], "Si": [[2.98, 6.19, 2.87], [8.86, 7.53, 1.76], [7.9, 4.77, 1.75], [7.41, 5.82, 5.9], [4.84, 2.28, 10.32], [0.74, 4.12, 2.8], [0.74, 9.63, 7.11], [9.31, 4.59, 4.35], [10.58, 3.89, 6.88], [2.62, 2.07, 4.23], [6.68, 8.05, 4.03], [4.13, 5.1, 8.97], [2.12, 0.64, 8.28], [7.7, 2.24, 0.03], [0.19, 1.9, 0.99], [6.87, 8.54, 10.92], [0.15, 9.21, 1.69], [9.26, 0.25, 1.75], [2.74, 0.62, 0.17], [1.75, 10.34, 4.23], [5.84, 10.67, 9.22], [9.77, 5.62, 9.17], [7.02, 6.48, 8.77]], "Sr": [[7.78, 1.87, 7.03], [8.22, 9.25, 6.93], [10.61, 9.35, 9.85], [1.02, 5.86, 11.14], [5.11, 0.0, 2.64], [3.4, 8.53, 10.78], [1.96, 6.63, 6.63], [5.54, 3.39, 4.17]]}}, "density": {"method": "The volume that VASP's r²SCAN+rVV10 gave after the learned potential's quench.", "known_error": "It was 4% from the measured density (root mean square) in 45 oxide glasses and dense films.", "g_per_cm3": 3.01}, "thermal_conductivity": {"method": "Calculated by the harmonic theory of Allen and Feldman, in r²SCAN+rVV10 without spin, by our plane-wave PAW DFT code. That relaxed the cell's atoms again at its volume, to 0.003 eV/Å, and found its force constants by perturbation theory, at 500 eV and Γ. They were interpolated to 4×4×4 wavevectors, with the long-ranged forces of the Born charges. A mode's diffusivity sums its couplings to the others by the heat flux, and we gave that sum's delta function a Gaussian's standard deviation of 1.4 meV, which is four spacings of the lower half of the modes. The modes have Bose–Einstein statistics, and the structure is frozen at every temperature. Anharmonicity, the long free paths of sound waves, any electrons' heat and a film's interfaces are left out.", "known_error": "It usually reads low, and it failed its check on films. For about 55 bulk oxide glasses at room temperature, it gave a median 0.8 of the measured value, and 0.65 to 1.1 for eight in ten. About a quarter of those were measured as diffusivities, which we multiplied by our own heat capacities. For 19 oxide and nitride films the median was 0.8 too, but that range was 0.5 to 1.6, and it predicted the changes between one laboratory's films no better than assuming none. In–Zn and In–Ga–Zn oxides read 0.45 to 0.75, and no oxide of Hf or Zr could be checked. Other temperatures are nearly unchecked, and the cold values can be much lower still, as Si₃N₄'s was at 100 K.", "at_300_k_w_per_m_k": 0.794, "along_x_y_and_z_at_300_k_w_per_m_k": [0.813, 0.716, 0.853], "by_temperature_w_per_m_k": {"100 K": 0.408, "150 K": 0.558, "200 K": 0.662, "250 K": 0.737, "300 K": 0.794, "400 K": 0.871, "500 K": 0.919, "600 K": 0.95}}, "dielectric_response": {"method": "Perturbation theory in r²SCAN+rVV10 by our DFT code, on a shifted 2×2×2 mesh, with the ions' part from the harmonic modes at Γ. One soft mode can dominate that part in a cell.", "known_error": "These weren't themselves checked against measurements. In 356 oxide cells both constants were a median 2% above those of a method in VASP, whose static constant erred by about 25% against measured oxides. That one was 1.6 to 1.8 times too high for five of nine films with much La or Zr, and only 0.4 to 0.6 of the four highest measured constants, those of Nb₂O₅, SrTa₂O₆, LaLuO₃ and a bismuth borate.", "electronic_dielectric_constant": 2.49, "static_dielectric_constant": 6.95, "mean_born_charges_e": {"Al": 2.6, "O": -1.71, "Si": 3.18, "Sr": 2.42}}, "run_times": ["r²SCAN+rVV10 relaxation, perturbation theory with a field and Allen–Feldman sums in our DFT code (100 atoms): 477 s on 16 vCPUs (AMD EPYC)."]}